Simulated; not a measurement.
{"formula": "Ca3In2Br8", "space_group": "C2/m", "property": "electric field gradients and quadrupole couplings", "method": {"name": "r²SCAN+rVV10", "program": "dft", "known_error": "In our tests on 74 crystals, 83 quadrupole couplings of various elements lay typically 10% from the measured ones, and within 25% four times in five, though small ones can be far off."}, "notes": ["The gradients are for atoms at rest. Vzz is the tensor's principal value of largest size. A coupling is the size of eQVzz/h, for the isotope's tabulated quadrupole moment Q (Stone, IAEA, INDC(NDS)-0833, 2021). A site's number counts its element's sites in the structure's order.", "Spin–orbit coupling is left out, which can move the gradients at and beside In. In our tests it moved some heavy elements' by next to nothing, and Bi's in Bi₂Se₃ by over half.", "The remaining notes are on the crystal's structure and ground state.", "The gap of a halide in r²SCAN+rVV10 is typically 25 to 35% too narrow, by our tests."], "caution": "Some of these results are doubtful; see the notes after them.", "values": {"sites": {"Ca1": {"Vzz_1e21_V_per_m2": 0.98, "asymmetry": 0.42, "isotope": "43Ca", "quadrupole_coupling_size_MHz": 0.969, "highest_NQR_line_MHz": 0.204}, "Ca2": {"Vzz_1e21_V_per_m2": 0.39, "asymmetry": 0.31, "isotope": "43Ca", "quadrupole_coupling_size_MHz": 0.381, "highest_NQR_line_MHz": 0.081}, "In": {"Vzz_1e21_V_per_m2": -2.05, "asymmetry": 0.0, "isotope": "115In", "quadrupole_coupling_size_MHz": 38.2, "highest_NQR_line_MHz": 6.37}, "Br1": {"Vzz_1e21_V_per_m2": -2.47, "asymmetry": 0.81, "Vzz_axis": "at 87° to its shortest bond (to Ca)", "isotope": "79Br", "quadrupole_coupling_size_MHz": 18.4, "highest_NQR_line_MHz": 10.2}, "Br2": {"Vzz_1e21_V_per_m2": -8.6, "asymmetry": 0.56, "Vzz_axis": "at 80° to its shortest bond (to Ca)", "isotope": "79Br", "quadrupole_coupling_size_MHz": 64.2, "highest_NQR_line_MHz": 33.7}, "Br3": {"Vzz_1e21_V_per_m2": 5.46, "asymmetry": 0.93, "Vzz_axis": "at 56° to its shortest bond (to Ca)", "isotope": "79Br", "quadrupole_coupling_size_MHz": 40.7, "highest_NQR_line_MHz": 23.1}}}, "structure": {"cell": {"a": 15.843, "b": 8.438, "c": 7.337, "beta": 108.14}, "sites": [["Ca", "2a", 0, 0, 0], ["Ca", "4h", 0, 0.258, 0.5], ["In", "4i", 0.2697, 0, 0.839], ["Br", "4i", 0.1044, 0, 0.4034], ["Br", "4i", 0.3843, 0, 0.5523], ["Br", "8j", 0.1065, 0.2374, 0.898]], "relaxed_in": "r²SCAN+rVV10", "starting_structure": "a calculated one from the Alexandria database"}, "ground_state": {"method": "r²SCAN+rVV10", "program": "dft", "energy_above_hull_meV_per_atom": 40, "magnetic_order": "none"}, "notes_on_the_results": {"notes": ["By Löwdin's projections, Br1's p orbital along the axis of Vzz holds 1.84 electrons, and the two across it 1.82 each on average; Br2's p orbital along the axis of Vzz holds 1.89 electrons, and the two across it 1.80 each on average; Br3's p orbital along the axis of Vzz holds 1.78 electrons, and the two across it 1.84 each on average. These counts move charge from anions to cations, so they compare only between sites with like neighbours, and to about 0.03 electron. In our tests an imbalance of under 0.2 electron followed the gradient poorly.", "Where the asymmetry is near 1, Vzz's sign and axis say little."]}, "run_times": {"this_property": ["r²SCAN+rVV10 single point with electric field gradients (13 atoms, 100 k-points): 7 s on 16 vCPUs (AMD EPYC).", "r²SCAN+rVV10 single point (13 atoms, 100 k-points): 8 s on 16 vCPUs (AMD EPYC).", "Together these used 4.0 vCPU-minutes."]}}